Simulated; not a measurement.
{"formula": "ReGa5", "space_group": "Cmce", "property": "band gap", "method": {"name": "HSE06, without phonons or spin–orbit coupling", "program": "dft", "known_error": "In our tests HSE06 closed several narrow gaps, of up to 0.3 eV, and an optical one of 0.75 eV. A zero can also be false where the real crystal has a lower symmetry."}, "values": {"band_gap_eV": 0.0, "band_gap_with_spin_orbit_eV": null}, "structure": {"cell": {"a": 9.192, "b": 10.049, "c": 9.32}, "sites": [["Re", "8f", 0, 0.1582, 0.0124], ["Ga", "8c", 0.25, 0.25, 0], ["Ga", "8f", 0, 0.0901, 0.5832], ["Ga", "8f", 0, 0.2145, 0.2792], ["Ga", "16g", 0.1513, 0.013, 0.8346]], "relaxed_in": "r²SCAN", "starting_structure": "a calculated one from the Materials Cloud three-dimensional crystals database, as copied in the data set Massive Atomic Diversity"}, "ground_state": {"method": "r²SCAN", "program": "dft", "energy_above_hull_meV_per_atom": 1, "band_gap_eV": 0.0, "band_gap_with_spin_orbit_eV": 0.0, "magnetic_order": "none"}, "notes_on_the_results": {"notes": ["HSE06 with spin–orbit coupling wasn't run, since so plain a metal would have no gap with it either."]}, "run_times": {"this_property": ["HSE06 single point with band energies (24 atoms, 32 k-points, bands at 8 k-points): 91 s on 16 vCPUs (Intel Xeon)."]}}